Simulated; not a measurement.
{"formula": "CsGeI3", "space_group": "R3m", "property": "relaxed structure and ground state", "method": {"name": "HSEsol", "program": "dft", "in_general": "The crystal is relaxed with density functional theory in a plane-wave PAW code, using HSEsol, a hybrid of PBEsol with a quarter of exact exchange at short range, with spin. DFT starts from a learned potential's guess (PET-MAD or PET-OMat) where that lies near the starting structure, and from the starting structure too where the guess goes far. A few collinear magnetic orders are tried wherever a moment survives, and the relaxation keeps the starting symmetry unless such an order lowers it. All this is at 0 K, for perfectly ordered crystals, without zero-point energy, spin–orbit coupling, a Hubbard U or long-range dispersion forces. Here r²SCAN relaxes each crystal first and searches its magnetic orders. HSEsol then relaxes it again on a coarser k-mesh, and its energy is corrected to the usual mesh by the change that r²SCAN shows between the two. In HSE06, where we tested it, that leaves an error of about 2 meV per atom in an insulator, and up to 20 in a metal. Where both functionals give a crystal no moments and a gap of over 0.15 eV, and r²SCAN shows that the coarser mesh displaces its structure, that is corrected in the same way.", "caveats": ["Spin–orbit coupling, which is left out, may narrow this gap. In our tests on 207 iodides, pooled over methods from PBE and r²SCAN to hybrids and G₀W₀, it took 0.2 eV off the gap in the median, and up to 0.5.", "HSEsol keeps HSE06's screening length, which HSE06's authors chose partly by its agreement with 13 solids' measured band gaps, and this crystal may have been among them."]}, "values": {"volume_Å3_per_atom": 41.54, "density_g_per_cm3": 4.69, "formation_energy_eV_per_atom": -0.903, "band_gap_eV": 1.03, "least_direct_gap_eV": 1.03, "magnetic_order": "none"}, "structure": {"cell": {"a": 8.279, "c": 10.496}, "sites": [["Cs", "3a", 0, 0, 0], ["Ge", "3a", 0, 0, 0.4707], ["I", "9b", 0.1652, 0.8348, 0.3395]], "relaxed_in": "HSEsol", "starting_structure": "a measured one from the Crystallography Open Database", "before_relaxation": {"space_group": "R3m", "cell": {"a": 8.358, "c": 10.61}, "sites": [["Cs", "3a", 0, 0, 0], ["Ge", "3a", 0, 0, 0.4706], ["I", "9b", 0.1639, 0.8361, 0.3391]]}}, "measured": ["Measured at an unlisted temperature: a = 8.358 Å and c = 10.610 Å (Stoumpos et al., Journal of the American Chemical Society, 2015; COD 4123710). The relaxed volume is 2.9% smaller. In the measured cell, the relaxed fractional coordinates put every atom within 0.02 Å of its measured place."], "notes_on_the_results": {"notes": ["Relaxed CsGeI₃: space group R3m, 5 atoms in the primitive cell, 41.54 Å³ per atom, 4.69 g/cm³", "Neighbours: Cs has 12 I (6 at 4.14, 3 at 4.20 and 3 at 4.28 Å) [CsI₁₂ cuboctahedron]. Ge has 6 I (3 at 2.74 and 3 at 3.21 Å). I has 2 Ge at 2.74 and 3.21 Å (169° apart) and 4 Cs (2 at 4.14, 1 at 4.20 and 1 at 4.28 Å).", "Formation energy: −0.903 eV per atom, from bcc Cs (space group Im-3m), Ge (space group Fd-3m) and solid I₂ (space group Cmce).", "Magnetism: no moments.", "r²SCAN had relaxed the crystal to 44.56 Å³ per atom.", "Band gap (HSEsol): 1.03 eV, direct, at the zone-boundary point k = (0, 0, 1.5). Spin–orbit coupling, which is left out, may narrow this gap. In our tests on 207 iodides, pooled over methods from PBE and r²SCAN to hybrids and G₀W₀, it took 0.2 eV off the gap in the median, and up to 0.5. On this structure r²SCAN's gap is 0.80 eV, and direct. Here k is in the reciprocal axes of the conventional cell."]}, "run_times": {"this_calculation": ["r²SCAN single point, 5 runs (5 atoms): from 4 s (32 k-points) to 19 s (256 k-points) on 4 vCPUs (Intel Xeon), summing to 65 s.", "r²SCAN relaxation, 4 runs (5 atoms): from 33 s (32 k-points, 10 steps) to 2.1 min (256 k-points, 8 steps) on 4 vCPUs, summing to 6.0 min.", "HSEsol relaxation, 2 runs (5 atoms): 5.4 min (3×3×3 k-mesh, 8 steps) and 5.9 min (32 k-points, 15 steps) on 16 vCPUs (Intel Xeon).", "HSEsol single point (5 atoms, 32 k-points): 14 s on 16 vCPUs (AMD EPYC).", "r²SCAN single point with band energies, 2 runs (5 atoms, 108 k-points): 9 s (bands at 4 k-points) and 20 s (bands at 101 k-points) on 4 vCPUs.", "HSEsol single point with band energies (5 atoms, 108 k-points, bands at 1 k-point): 51 s on 16 vCPUs (AMD EPYC).", "Together these used 3.8 vCPU-hours."]}}